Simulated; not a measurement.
{"formula": "BiICl4", "space_group": "C2/c", "property": "Bader charges", "method": {"name": "r²SCAN+rVV10, with Bader's analysis of the density", "program": "our DFT code", "known_error": "In our tests on over 100 crystals, our DFT code's and VASP's mean charges of an element differed by 0.01 e in the median, and by about 0.3 e at most, in perchlorates, where our DFT code's match a calculation with all the electrons."}, "notes": ["Sites are numbered by element in the order of the structure's list, and are given only where an element's atoms differ by 0.05 e or more.", "A Bader charge is not an oxidation state: in a salt it's usually smaller, and in an alloy it also counts how the atoms share the space.", "Our own script averages the atoms' charges, and gives any maximum of the density on a bond between two like atoms of a non-metal or metalloid to those atoms.", "The values leave out spin–orbit coupling.", "The remaining notes are on the crystal's structure and ground state.", "The gap of a halide in r²SCAN+rVV10 is typically 25 to 35% too narrow, by our tests.", "With spin–orbit coupling a gap in r²SCAN+rVV10 is usually too narrow, so it needn't be nearer the real one than the gap without."], "caution": "The crystal's structure or ground state is in some doubt; see the notes after the results.", "values": {"mean_charges_e": {"Bi": 1.74, "I": 0.36, "Cl": -0.52}, "charges_of_unlike_sites_e": {"Cl1": -0.57, "Cl2": -0.48}, "mean_basin_volumes_Å3": {"Bi": 20.1, "I": 40.7, "Cl": 30.5}}, "structure": {"cell": {"a": 5.983, "b": 19.847, "c": 6.654, "beta": 92.77}, "sites": [["Bi", "4e", 0, 0.0621, 0.25], ["I", "4e", 0, 0.6653, 0.25], ["Cl", "8f", 0.2544, 0.0319, 0.5969], ["Cl", "8f", 0.1699, 0.1616, -0.0109]], "relaxed_in": "r²SCAN+rVV10", "starting_structure": "a calculated one from the Alexandria database"}, "ground_state": {"method": "r²SCAN+rVV10", "program": "our DFT code", "energy_above_hull_meV_per_atom": 56, "magnetic_order": "none"}, "notes_on_the_results": {"notes": ["The basins leave out 7% of the cell, where the density is under 0.001 electrons per bohr³.", "The remaining notes are on the crystal's structure and ground state.", "The crystal's relaxation moved far from the starting structure."]}, "run_times": {"this_property": ["Our DFT code, r²SCAN+rVV10 single point with Bader charges (12 atoms, 108 k-points): 13 s on 16 vCPUs (Intel Xeon)."]}}